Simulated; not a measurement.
{"formula": "Tl2Ba(CO3)2", "space_group": "R-3m", "property": "relaxed structure and formation energy", "method": {"name": "r²SCAN", "program": "our DFT code", "known_error": "On oxides and halides in our tests, it missed measured formation enthalpies by 0.07 eV per atom and volumes by 1% on average. Its competing phases and elements may have used any of our builds. Put on one zero, their energies agreed within 0.13 meV per atom in nine of ten, but about one magnetic run in fifty ended in another state."}, "notes": ["A learned potential took the relaxation's first steps, and DFT finished it. No distortion of lower symmetry was looked for, except any that an order of spins or orbitals brings, so the crystal may be unstable against one.", "The values with spin–orbit coupling rest on a further run, with no atom moved. All the others leave it out. In our tests on six compounds, our DFT code and VASP differed by 0.01 eV per atom on average in the coupling's effect on the formation energy.", "The hull is built from a list of measured and predicted phases of these elements, in the same method. Most of those were relaxed by a learned potential and then loosely by DFT, which in a few left the potential's cell as it was.", "Without spin–orbit coupling, which lowers free atoms of Tl, Pb, Bi and Po, the cohesive energy is too high.", "Our list of phases has no other structure of this formula, so none was compared.", "The gap in r²SCAN is typically 20 to 30% too narrow, by our tests.", "With spin–orbit coupling a gap in r²SCAN is usually too narrow, so it needn't be nearer the real one than the gap without."], "values": {"formation_energy_eV_per_atom": -1.73, "energy_above_hull_meV_per_atom": 52, "cohesive_energy_eV_per_atom": 5.23, "band_gap_eV": 3.42, "gap_is_direct": true, "least_direct_gap_eV": 3.42, "density_g_per_cm3": 5.85, "volume_Å3_per_atom": 17.18, "magnetic_order": "none", "formation_energy_with_spin_orbit_eV_per_atom": -1.697, "band_gap_with_spin_orbit_eV": 3.21, "least_direct_gap_with_spin_orbit_eV": 3.21, "dimensions_of_bonding": 3, "is_polar": false, "nearest_neighbours_Å": {"C–O": 1.29, "Ba–O": 2.64, "Tl–O": 2.99}, "neighbours": {"Tl": "9 O (6 at 2.99 and 3 at 3.10 Å) and 3 Tl at 3.58 Å", "Ba": "6 O at 2.64 Å [BaO₆ octahedron, angles 80 to 100°]", "C": "3 O at 1.29 Å", "O": "1 C at 1.29 Å, 1 Ba at 2.64 Å and 3 Tl (2 at 2.99 and 1 at 3.10 Å)"}, "shortest_distances_of_other_pairs_Å": {"Tl–C": 3.39}, "lowest_mixture_of_other_formulas": [{"formula": "Tl2CO3", "space_group": "C2/m", "share_of_atoms": 0.545, "formation_energy_eV_per_atom": -1.226, "structure_is_from": "the Materials Project"}, {"formula": "BaCO3", "space_group": "Pnma", "share_of_atoms": 0.455, "formation_energy_eV_per_atom": -2.45, "structure_is_from": "the Materials Project"}], "energy_above_that_mixture_meV_per_atom": 52}, "structure": {"cell": {"a": 5.644, "c": 20.55}, "sites": [["Tl", "6c", 0, 0, 0.2025], ["Ba", "3a", 0, 0, 0], ["C", "6c", 0, 0, 0.4193], ["O", "18h", 0.1319, 0.8681, 0.5809]], "relaxed_in": "r²SCAN", "before_relaxation": {"source": "a calculated one from the Alexandria database", "space_group": "R-3m", "cell": {"a": 5.703, "c": 21.339}, "sites": [["Tl", "6c", 0, 0, 0.2044], ["Ba", "3a", 0, 0, 0], ["C", "6c", 0, 0, 0.4168], ["O", "18h", 0.1318, 0.8682, 0.5832]]}}, "notes_on_the_results": {"notes": ["Through its 9 O, Tl shares faces with 3 Tl and 1 Ba, edges with 3 Ba and 3 C, and corners with 6 Tl and 3 C. Through its 6 O, Ba shares faces with 2 Tl, edges with 6 Tl, and corners with 6 C. Through its 3 O, C shares edges with 3 Tl, and corners with 3 Tl and 3 Ba.", "The formation energy is relative to hcp Tl, bcc Ba, graphite and O₂ molecules.", "No moments survive from a start with parallel spins.", "The band gap is direct, at Γ."]}, "run_times": {"relaxation_and_ground_state": ["The learned potential PET-MAD, first guess at the structure, which DFT may not use (11 atoms): 11 s on 4 vCPUs (Intel Xeon).", "Our DFT code, r²SCAN single point, 2 runs (11 atoms): 3 s (36 k-points) and 6 s (4×4×4 k-mesh, spin-polarised) on 4 vCPUs (Intel Xeon).", "Our DFT code, r²SCAN relaxation (11 atoms, 4×4×4 k-mesh, 8 steps): 10 s on 4 vCPUs (Intel Xeon).", "Our DFT code, r²SCAN relaxation (11 atoms, 245 k-points, 2 steps): 52 s on 16 vCPUs (Intel Xeon).", "Our DFT code, r²SCAN single point with band energies, 2 runs (11 atoms, 4×4×4 k-mesh): 4 s (bands at 3 k-points) and 8 s (bands at 50 k-points) on 4 vCPUs (Intel Xeon).", "Our DFT code, r²SCAN+SOC single point with band energies (11 atoms, 36 k-points, bands at 8 k-points): 7 s on 4 vCPUs (Intel Xeon).", "Our DFT code, r²SCAN+SOC single point with band energies (11 atoms, 36 k-points, with a search for the band edges over many further k-points): 12 s on 16 vCPUs (Intel Xeon).", "Together these used 20 vCPU-minutes."]}}